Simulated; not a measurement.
{"formula": "Sr3CaMnTi3O12", "space_group": "Pma2", "property": "orbital make-up of the electronic states", "method": {"name": "r²SCAN+U (U = 1.7 eV on Mn and 1.4 eV on Ti), with Löwdin's projections of the states", "program": "our DFT code", "known_error": "In our tests on eleven compounds of Cr to Ni, VASP's U, which acts on other orbitals than our DFT code's, gave the d states 1 to 9 points more of the valence edge, in one made the lowest empty state another band's, and moved the d states' centre up by up to 0.4 eV and the anion's p down by up to 0.6 in the five where those were compared, while another choice of orbitals often changes a share by 10 to 60% of itself."}, "notes": ["Our DFT code projects the states on free atoms' orbitals, made orthogonal by Löwdin's method, and our own script averages over energy, so counts and shares are approximate.", "A shell's centre is the mean energy of the middle 80% of its filled states, over all its element's atoms, and its marks are the means around their 10% and 90% points. Its count includes its share of the bonds, so a formally empty shell has one too.", "What a shell has below the lowest energy that is counted, as in the 2s bands of N, O and F, is left out, so its count can be short.", "Energies are from the valence-band top, and states are counted down to −12 eV. A shell may have gaps between its marks, so its centre is a mean and needn't be a level. Weight in a distant band can pull a mark far out, and the centre too.", "The U lowers the filled states of the shell that it acts on and raises the empty ones, so these figures depend on its size.", "The shares of the highest filled and the lowest empty state are means over any states that are degenerate with them. Those within 0.3 eV can differ, since a flatter band nearby can outweigh that state.", "The rest of the states lies in shells that aren't named, such as most elements' outer s, or in no orbital, as between the atoms. Most metals' empty p shells aren't projected on, so their neighbours' counts and shares take in part of that weight.", "The empty d shells of Sr and Ca are projected on for the shares, and not for the counts.", "The d shells of Sr and Ca are wide enough to take in part of the neighbours' states, so their weight in the filled states can be too high.", "The remaining notes are on the crystal's structure and ground state.", "In our tests on oxides, the gap in r²SCAN with a U missed measured ones by 0.5 eV on average, and was about as often too wide as too narrow.", "r²SCAN+U can choose the wrong magnetic order, or give one to a crystal that really has none."], "values": {"filled_shells": {"Mn 3d": {"electrons_per_atom": 4.8, "centre_eV": -4.14, "lower_mark_eV": -5.3, "upper_mark_eV": -1.2}, "Ti 3d": {"electrons_per_atom": 1.9, "centre_eV": -3.34, "lower_mark_eV": -4.4, "upper_mark_eV": -1.6}, "O 2p": {"electrons_per_atom": 5.1, "centre_eV": -2.28, "lower_mark_eV": -4.3, "upper_mark_eV": -0.6}}, "shares_within_0.3_eV_of_the_valence_band_top_percent": {"O 2p": 96, "Sr 4d": 2, "Ca 3d": 1, "the rest": 1}, "shares_within_0.3_eV_of_the_conduction_band_bottom_percent": {"Mn 3d": 66, "O 2p": 21, "Ti 3d": 3, "the rest": 9}, "shares_of_the_highest_filled_state_percent": {"O 2p": 98, "Sr 4d": 1, "the rest": 1}, "shares_of_the_lowest_empty_state_percent": {"Mn 3d": 71, "O 2p": 15, "Ti 3d": 4, "the rest": 9}}, "structure": {"cell": {"a": 7.704, "b": 7.701, "c": 7.779}, "sites": [["Sr", "2c", 0.25, 0.2474, 0], ["Sr", "2c", 0.25, 0.2468, 0.492], ["Sr", "2c", 0.25, 0.7526, 0.4932], ["Ca", "2c", 0.25, 0.7546, 0.0024], ["Mn", "2a", 0, 0, 0.2454], ["Ti", "2a", 0, 0, 0.7498], ["Ti", "2b", 0, 0.5, 0.2451], ["Ti", "2b", 0, 0.5, 0.7489], ["O", "2a", 0, 0, 0.4916], ["O", "2a", 0, 0, 1.0009], ["O", "2b", 0, 0.5, 0.4952], ["O", "2b", 0, 0.5, 0.9968], ["O", "2c", 0.25, 0.5252, 0.24], ["O", "2c", 0.25, 0.4629, 0.7443], ["O", "2c", 0.25, 0.9695, 0.2389], ["O", "2c", 0.25, 1.0354, 0.7453], ["O", "4d", 0.0389, 0.751, 0.7541], ["O", "4d", -0.023, 0.7549, 0.2457]], "relaxed_in": "r²SCAN+U (U = 1.7 eV on Mn and 1.4 eV on Ti)", "starting_structure": "a calculated one from the Materials Project"}, "ground_state": {"method": "r²SCAN+U", "program": "our DFT code", "energy_above_hull_meV_per_atom": 18, "magnetic_order": "antiferromagnetic"}, "run_times": {"this_property": ["Our DFT code, r²SCAN+U single point with density of states, 2 runs (80 atoms, 36 k-points, 200-point k-mesh for the density of states, spin-polarised): 15 to 16 min each on 16 vCPUs (AMD EPYC).", "Of these, the runs added for the analysis of the shells (methods run: r²SCAN+U) used 4.3 vCPU-hours.", "Of these, the runs added for the analysis of the band edges (methods run: r²SCAN+U) used 4.0 vCPU-hours.", "A calculation may also rest on runs that weren't added for it."]}}